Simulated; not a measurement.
{"formula": "C9H16O", "space_group": "P3_1", "property": "spin–orbit splittings at the band edges", "method": {"name": "r²SCAN with spin–orbit coupling", "program": "dft", "known_error": "In our tests on 11 semiconductors with no atom heavier than tellurium, r²SCAN's split-off energies were typically 5% under the measured ones (in Carrier and Wei, arXiv:cond-mat/0403409), while its gaps are usually too narrow, and its spin splittings have had only one test against measurement (Sakano et al., arXiv:1205.3005)."}, "notes": ["The bands, and so the gap, were made self-consistent with spin–orbit coupling, with no atom moved.", "Coordinates of k are in the reciprocal axes of the conventional cell.", "The remaining notes are on the crystal's structure and ground state.", "In a crystal of molecules, the gap in r²SCAN+rVV10 was typically 35 to 45% narrower than by G₀W₀ in our tests."], "values": {"r²SCAN_gap_without_the_coupling_eV": 6.1, "r²SCAN_gap_with_the_coupling_eV": 6.1, "valence_top_at": "near k = (0.29, 0.33, 0.21)", "conduction_bottom_at": "M", "valence_spin_splitting_meV": 1, "conduction_spin_splitting_meV": 0, "conduction_spin_splitting_coefficient_α_eV_Å": "under 0.05"}, "structure": {"cell": {"a": 10.27, "c": 6.343}, "sites": [["C", "3a", 0.0214, 0.4621, -0.0135], ["C", "3a", 0.1204, 0.4801, 0.4175], ["C", "3a", 0.1222, 0.36, 0.2725], ["C", "3a", 0.1384, 0.4149, 0.0457], ["C", "3a", 0.2309, 0.0594, 0.2072], ["C", "3a", 0.2881, 0.1508, 0.8411], ["C", "3a", 0.2984, 0.0456, 0], ["C", "3a", 0.4509, 0.0506, 0.04], ["C", "3a", 0.529, 0.4591, 0.5067], ["H", "3a", 0.0223, 0.2439, 0.658], ["H", "3a", 0.0765, 0.5697, 0.9039], ["H", "3a", 0.1287, 0.3272, 0.9381], ["H", "3a", 0.118, 0.0422, 0.181], ["H", "3a", 0.1199, 0.7988, 0.9752], ["H", "3a", 0.1472, 0.4722, 0.5815], ["H", "3a", 0.187, 0.597, 0.3654], ["H", "3a", 0.1702, 0.1196, 0.8186], ["H", "3a", 0.2523, 0.5101, 0.0252], ["H", "3a", 0.3007, 0.1717, 0.2741], ["H", "3a", 0.3346, 0.1503, 0.6874], ["H", "3a", 0.3475, 0.2665, 0.9002], ["H", "3a", 0.4102, 0.3806, 0.5436], ["H", "3a", 0.4413, 0.0594, 0.541], ["H", "3a", 0.5234, 0.1259, 0.1643], ["H", "3a", 0.6018, 0.3164, 0.5649], ["O", "3a", 0.5965, 0.3726, 0.4426]], "relaxed_in": "r²SCAN+rVV10", "starting_structure": "a measured one from the Crystallography Open Database"}, "ground_state": {"method": "r²SCAN+rVV10", "program": "dft", "energy_above_hull_meV_per_atom": 115, "magnetic_order": "none"}, "notes_on_the_results": {"notes": ["Without the coupling, neither edge is a threefold level that lies clear of the other bands, so no split-off energy is given.", "Spins at the valence edge: the band's two branches lie within 1 meV of each other. The edge is a valley away from the k-points at which time reversal makes them meet, so it has no linear coefficient.", "Spins at the conduction edge: the band's two branches lie within 1 meV of each other. Near M they have no splitting that is linear in k, or one with a coefficient under 0.05 eV Å.", "The remaining notes are on the crystal's structure and ground state.", "Its volume ends 8% smaller than in the measured structure from which it began. The calculation leaves out thermal and zero-point expansion."]}, "run_times": {"this_property": ["r²SCAN single point, 2 runs (78 atoms): 9 s (24 k-points) and 22 s (72 k-points) on 16 vCPUs (AMD EPYC).", "r²SCAN single point with band energies, 3 runs (78 atoms, 24 k-points): from 21 s (bands at 21 k-points) to 28 s (bands at 33 k-points) on 16 vCPUs (AMD EPYC), summing to 74 s.", "r²SCAN+SOC single point with band energies (78 atoms, 24 k-points, with a search for the band edges over many further k-points): 1.8 min on 16 vCPUs (AMD EPYC).", "Together these used 57 vCPU-minutes."]}}